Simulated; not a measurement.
{"formula": "Sr3Cu2RuO9", "space_group": "P-3m1", "property": "phonon spectrum", "method": {"name": "harmonic phonons by finite displacements in r²SCAN", "program": "Our DFT code for the forces and phonopy 4.13 for the dynamical matrices, with our own scripts for the force constants, their interpolation and the sums", "known_error": "In our tests of r²SCAN, 11 of 136 crystals with a measured structure had an imaginary mode, and in 7 crystals whose lowest mode was at 20i to 73i cm⁻¹, VASP's lay within 9 cm⁻¹ of it. Those tests had phonopy's usual interpolation, and not this one, which hasn't been tested against measurement. It's least sure for the softest sound waves, which it can make too stiff or too soft, above all in layers, chains or molecules."}, "notes": ["The force constants are from frozen waves at 4 distinct wavevectors, on a superlattice that is at least 10 Å across.", "The electrons are smeared by 0.15 eV, which weakens any anomaly that comes from the Fermi surface.", "The zone's boundary is listed only where a wave doubles the cell.", "The k-points can move a metal's low modes far: in our tests a denser mesh raised one by half in one metal, and made a large imaginary one real in another.", "The spectrum is that of this magnetic state, and weak moments that the real metal lacks could hide an instability.", "A negative frequency is an imaginary one.", "The remaining notes are on the crystal's structure and ground state.", "Without a U, r²SCAN can turn an insulating oxide or halide with moments into a metal.", "r²SCAN can give a metal moments that are too large, or that the real one lacks, and can choose the wrong order."], "caution": "Some of these results are doubtful; see the notes after them.", "values": {"has_imaginary_modes": true, "most_imaginary_frequency_cm-1": -95, "most_imaginary_at": "A", "highest_frequency_cm-1": 721, "optical_frequencies_at_gamma_cm-1": [78, 78, 97, 100, 103, 103, 118, 126, 133, 133, 134, 134, 142, 148, 148, 237, 237, 241, 241, 242, 246, 280, 280, 283, 304, 311, 311, 348, 348, 378, 378, 391, 394, 503, 503, 522, 522, 586, 590, 590, 629, 721], "frequencies_at_zone_boundary_cm-1": {"A": [-95, -95, -80, 74, 74, 74, 74, 113, 114, 137, 139, 139, 145, 145, 163, 163, 166, 185, 187, 228, 248, 248, 257, 257, 278, 278, 297, 298, 298, 338, 338, 339, 382, 387, 387, 388, 501, 501, 531, 531, 575, 575, 596, 674, 678], "M": [-59, 91, 95, 101, 103, 107, 110, 121, 124, 130, 145, 160, 162, 167, 177, 181, 195, 200, 206, 240, 248, 250, 252, 263, 266, 267, 298, 301, 301, 315, 348, 362, 362, 365, 404, 413, 480, 505, 527, 532, 563, 569, 608, 625, 641], "L": [87, 87, 101, 104, 107, 109, 111, 124, 128, 135, 139, 141, 141, 160, 163, 171, 186, 214, 218, 243, 243, 245, 252, 263, 274, 285, 286, 287, 291, 329, 346, 348, 359, 396, 400, 408, 495, 501, 520, 524, 568, 578, 579, 635, 649]}, "dispersion_cm-1": {"(ζ, 0, 0)": {"ζ = 0": [0, 0, 0, 78, 78, 97, 100, 103, 103, 118, 126, 133, 133, 134, 134, 142, 148, 148, 237, 237, 241, 241, 242, 246, 280, 280, 283, 304, 311, 311, 348, 348, 378, 378, 391, 394, 503, 503, 522, 522, 586, 590, 590, 629, 721], "ζ = 1/4*": [-23, 56, 57, 100, 108, 112, 118, 121, 123, 132, 132, 136, 140, 148, 153, 155, 173, 173, 221, 232, 232, 241, 249, 261, 274, 275, 288, 306, 308, 325, 350, 350, 371, 372, 398, 404, 491, 501, 522, 529, 573, 579, 596, 631, 683], "ζ = 1/2": [-59, 91, 95, 101, 103, 107, 110, 121, 124, 130, 145, 160, 162, 167, 177, 181, 195, 200, 206, 240, 248, 250, 252, 263, 266, 267, 298, 301, 301, 315, 348, 362, 362, 365, 404, 413, 480, 505, 527, 532, 563, 569, 608, 625, 641]}, "(ζ, ζ, 0)": {"ζ = 0": [0, 0, 0, 78, 78, 97, 100, 103, 103, 118, 126, 133, 133, 134, 134, 142, 148, 148, 237, 237, 241, 241, 242, 246, 280, 280, 283, 304, 311, 311, 348, 348, 378, 378, 391, 394, 503, 503, 522, 522, 586, 590, 590, 629, 721], "ζ = 1/3*": [86, 86, 92, 102, 102, 108, 126, 126, 128, 131, 131, 137, 167, 167, 168, 195, 198, 198, 233, 233, 242, 246, 246, 257, 278, 286, 286, 304, 304, 304, 352, 352, 361, 378, 403, 403, 497, 497, 499, 567, 567, 580, 588, 624, 624], "ζ = 1/2": [-59, 91, 95, 101, 103, 107, 110, 121, 124, 130, 145, 160, 162, 167, 177, 181, 195, 200, 206, 240, 248, 250, 252, 263, 266, 267, 298, 301, 301, 315, 348, 362, 362, 365, 404, 413, 480, 505, 527, 532, 563, 569, 608, 625, 641]}, "(0, 0, ζ)": {"ζ = 0": [0, 0, 0, 78, 78, 97, 100, 103, 103, 118, 126, 133, 133, 134, 134, 142, 148, 148, 237, 237, 241, 241, 242, 246, 280, 280, 283, 304, 311, 311, 348, 348, 378, 378, 391, 394, 503, 503, 522, 522, 586, 590, 590, 629, 721], "ζ = 1/4*": [-56, -56, -45, 41, 41, 77, 98, 98, 115, 132, 137, 137, 143, 143, 147, 156, 156, 157, 223, 239, 245, 245, 248, 248, 276, 276, 291, 310, 310, 321, 340, 340, 383, 383, 385, 394, 502, 502, 526, 526, 583, 583, 593, 642, 706], "ζ = 1/2": [-95, -95, -80, 74, 74, 74, 74, 113, 114, 137, 139, 139, 145, 145, 163, 163, 166, 185, 187, 228, 248, 248, 257, 257, 278, 278, 297, 298, 298, 338, 338, 339, 382, 387, 387, 388, 501, 501, 531, 531, 575, 575, 596, 674, 678]}}, "density_of_states": {"bin_width_cm-1": 40, "percent_of_modes": [0, 3, 12, 15, 8, 7, 11, 9, 5, 6, 3, 0, 6, 3, 6, 3, 2, 0], "percent_imaginary": 1.0}, "mean_frequency_cm-1": null, "zero_point_energy_meV_per_atom": null, "vibrational_entropy_J_per_K_mol_atoms": null, "isochoric_heat_capacity_J_per_K_mol_atoms": null}, "structure": {"cell": {"a": 5.47, "c": 6.757}, "sites": [["Sr", "1a", 0, 0, 0], ["Sr", "2d", "1/3", "2/3", 0.3213], ["Cu", "2d", "1/3", "2/3", 0.8422], ["Ru", "1b", 0, 0, 0.5], ["O", "3e", 0.5, 0, 0], ["O", "6i", 0.1648, 0.8352, 0.6622]], "relaxed_in": "r²SCAN", "starting_structure": "a calculated one from the Alexandria database"}, "ground_state": {"method": "r²SCAN", "program": "our DFT code", "energy_above_hull_meV_per_atom": 54, "magnetic_order": "antiferromagnetic", "kind_of_order_is_decided_in_this_method": false}, "notes_on_the_results": {"notes": ["For the interpolation, each force constant is shared among its pair's periodic images, with weights that fall as the seventh power of their distance, and the shares are then adjusted to meet Born and Huang's conditions of rotational invariance and zero stress. That leaves the modes at the superlattice's own wavevectors as they were calculated.", "The imaginary modes weren't calculated again with more k-points, although too few can make one where the bands are steep.", "There are imaginary modes at 2 of the 4 wavevectors that were calculated. The lowest calculated mode is 95i cm⁻¹ at A. It has 100% of its kinetic energy on O. O moves furthest. So in r²SCAN the crystal would distort at 0 K, but that functional can invent such a mode in a magnetic metal. In our test it gave a stable ferromagnet (hcp Co) a mode of about 250i cm⁻¹ in two codes, where PBEsol has a real one at 266 cm⁻¹.", "The sums over the modes don't count as values, since they need every mode to be real. With every imaginary mode, which is 1.0% of all, taken as a real one of the same size, the sums over the zone give a mean frequency of 285 cm⁻¹, a zero-point energy of 53.0 meV per atom, and at 298 K an entropy of 24.1 and a heat capacity of 20.8 J/(K·mol of atoms). The lowest gap in the spectrum runs from 413 to 480 cm⁻¹.", "It's calculated as a metal, without LO–TO splitting, so if the real crystal has a gap, the top of each band of modes may be too low.", "The forces are those of its calculated antiferromagnetic order at 0 K.", "The dispersion's lines are in the reciprocal axes of the conventional cell, and run from Γ up to the wave that doubles the primitive cell. A point with * is interpolated, which is least sure for the lowest branches, and can make a real mode imaginary, or an imaginary one real.", "The remaining notes are on the crystal's structure and ground state.", "The magnetic order is undecided, since the lowest states are too close to rank with confidence.", "The ground state leaves out spin–orbit coupling, which is strong on Ru, and can change or remove the moments, and with them the order and any gap."]}, "run_times": {"this_property": ["Our DFT code, r²SCAN single point, 57 runs (spin-polarised): from 21 s (30 atoms, 144 k-points) to 3.6 min (60 atoms, 72 k-points) on 16 vCPUs, summing to 1.8 h.", "phonopy, phonon spectrum and thermal properties from given force constants (15 atoms): 4 s on 4 vCPUs (Intel Xeon).", "phonopy, phonon spectrum and thermal properties from given force constants (15 atoms): 5 s on 1 vCPU (Intel Xeon).", "phonopy, phonon density of states from given force constants (15 atoms): 2 s on 1 vCPU (Intel Xeon).", "phonopy, phonon dispersion from given force constants (15 atoms): 1 s on 1 vCPU (Intel Xeon).", "Together these used 28 vCPU-hours."]}}